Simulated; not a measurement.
{"formula": "Mg3Ti2O7", "space_group": "Cmc2_1", "property": "infrared spectrum", "method": {"name": "r²SCAN, from the harmonic vibrations at Γ and the Born charges", "program": "dft", "known_error": "In our tests of r²SCAN on 200 measured infrared and Raman lines of 41 crystals, half of the frequencies were within 1.6% and nine in ten within 7%, soft ones worst, but no intensity was compared with a measurement."}, "notes": ["By symmetry, the optical modes are 17A2, seen in Raman spectra alone; and 18A1 + 16B1 + 18B2, seen in both Raman and infrared spectra.", "Only a few kinds of bond are examined in naming a mode's motion, so it may also stretch others.", "The lines are at their harmonic, transverse frequencies. Stability away from Γ wasn't calculated. Intensities are areas, averaged over directions and for a mole of the formula as it's written. A relative one has the largest as 100, and is null where symmetry forbids the line. Brackets give the direction of the field that is absorbed. Only the main shares of the kinetic energy are given.", "The remaining notes are on the crystal's structure and ground state.", "In a wide-gap oxide of Ti, V, Nb, Ta, Mo or W, the gap in r²SCAN is typically 0 to 15% below the measured edge of absorption, by our tests."], "values": {"infrared_active_lines": 52, "strongest_line_cm-1": 170, "its_intensity_km_per_mol": 2443, "total_intensity_km_per_mol": 16138, "highest_polar_longitudinal_frequency_cm-1": 797, "lines": [{"frequency_cm-1": 71, "symmetry": "B1 (∥ a)", "relative_intensity": 11, "raman_active": true, "kinetic_energy": "O 66%, Mg 23%"}, {"frequency_cm-1": 116, "symmetry": "A2", "relative_intensity": null, "raman_active": true, "kinetic_energy": "Ti 69%, O 17%"}, {"frequency_cm-1": 121, "symmetry": "A1 (∥ c)", "relative_intensity": 9, "raman_active": true, "kinetic_energy": "Mg 40%, O 35%, Ti 25%"}, {"frequency_cm-1": 153, "symmetry": "B1 (∥ a)", "relative_intensity": 4, "raman_active": true, "kinetic_energy": "Ti 71%, Mg 19%"}, {"frequency_cm-1": 170, "symmetry": "B2 (∥ b)", "relative_intensity": 100, "raman_active": true, "kinetic_energy": "Ti 64%, O 30%", "motion": "stretches Ti–O"}, {"frequency_cm-1": 173, "symmetry": "A1 (∥ c)", "relative_intensity": 3, "raman_active": true, "kinetic_energy": "O 54%, Mg 44%"}, {"frequency_cm-1": 185, "symmetry": "A2", "relative_intensity": null, "raman_active": true, "kinetic_energy": "Mg 38%, O 36%, Ti 26%"}, {"frequency_cm-1": 188, "symmetry": "A2", "relative_intensity": null, "raman_active": true, "kinetic_energy": "O 49%, Mg 34%, Ti 18%"}, {"frequency_cm-1": 188, "symmetry": "B2 (∥ b)", "relative_intensity": 2, "raman_active": true, "kinetic_energy": "Mg 59%, Ti 21%, O 19%"}, {"frequency_cm-1": 203, "symmetry": "A2", "relative_intensity": null, "raman_active": true, "kinetic_energy": "Ti 51%, Mg 32%, O 17%"}, {"frequency_cm-1": 220, "symmetry": "A1 (∥ c)", "relative_intensity": 72, "raman_active": true, "kinetic_energy": "Ti 44%, O 38%, Mg 18%"}, {"frequency_cm-1": 222, "symmetry": "A1 (∥ c)", "relative_intensity": 6, "raman_active": true, "kinetic_energy": "O 39%, Ti 36%, Mg 25%"}, {"frequency_cm-1": 224, "symmetry": "B2 (∥ b)", "relative_intensity": 17, "raman_active": true, "kinetic_energy": "O 56%, Mg 36%"}, {"frequency_cm-1": 229, "symmetry": "B2 (∥ b)", "relative_intensity": 10, "raman_active": true, "kinetic_energy": "Mg 49%, O 45%"}, {"frequency_cm-1": 236, "symmetry": "B1 (∥ a)", "relative_intensity": 27, "raman_active": true, "kinetic_energy": "O 40%, Mg 36%, Ti 25%", "motion": "stretches Mg–O"}, {"frequency_cm-1": 241, "symmetry": "A2", "relative_intensity": null, "raman_active": true, "kinetic_energy": "Mg 61%, O 21%, Ti 18%"}, {"frequency_cm-1": 246, "symmetry": "A1 (∥ c)", "relative_intensity": 6, "raman_active": true, "kinetic_energy": "Mg 54%, O 35%"}, {"frequency_cm-1": 257, "symmetry": "A2", "relative_intensity": null, "raman_active": true, "kinetic_energy": "O 54%, Mg 40%"}, {"frequency_cm-1": 266, "symmetry": "B1 (∥ a)", "relative_intensity": 27, "raman_active": true, "kinetic_energy": "O 53%, Mg 27%, Ti 20%"}, {"frequency_cm-1": 270, "symmetry": "B2 (∥ b)", "relative_intensity": 4, "raman_active": true, "kinetic_energy": "Mg 59%, O 28%", "motion": "stretches Mg–O"}, {"frequency_cm-1": 290, "symmetry": "B1 (∥ a)", "relative_intensity": 0, "raman_active": true, "kinetic_energy": "Mg 49%, O 40%"}, {"frequency_cm-1": 296, "symmetry": "A1 (∥ c)", "relative_intensity": 0, "raman_active": true, "kinetic_energy": "Mg 48%, O 44%"}, {"frequency_cm-1": 302, "symmetry": "B1 (∥ a)", "relative_intensity": 0, "raman_active": true, "kinetic_energy": "Mg 53%, O 43%", "motion": "stretches Mg–O"}, {"frequency_cm-1": 304, "symmetry": "A1 (∥ c)", "relative_intensity": 1, "raman_active": true, "kinetic_energy": "O 56%, Mg 42%", "motion": "stretches Mg–O"}, {"frequency_cm-1": 305, "symmetry": "B2 (∥ b)", "relative_intensity": 13, "raman_active": true, "kinetic_energy": "O 50%, Mg 46%"}, {"frequency_cm-1": 328, "symmetry": "A1 (∥ c)", "relative_intensity": 74, "raman_active": true, "kinetic_energy": "O 51%, Ti 30%, Mg 19%", "motion": "stretches Mg–O"}, {"frequency_cm-1": 331, "symmetry": "A2", "relative_intensity": null, "raman_active": true, "kinetic_energy": "O 46%, Mg 38%, Ti 16%"}, {"frequency_cm-1": 332, "symmetry": "B2 (∥ b)", "relative_intensity": 0, "raman_active": true, "kinetic_energy": "Mg 81%", "motion": "stretches Mg–O"}, {"frequency_cm-1": 342, "symmetry": "B1 (∥ a)", "relative_intensity": 0, "raman_active": true, "kinetic_energy": "O 56%, Mg 32%", "motion": "stretches Mg–O"}, {"frequency_cm-1": 358, "symmetry": "B1 (∥ a)", "relative_intensity": 0, "raman_active": true, "kinetic_energy": "Mg 35%, O 34%, Ti 32%"}, {"frequency_cm-1": 358, "symmetry": "A1 (∥ c)", "relative_intensity": 0, "raman_active": true, "kinetic_energy": "O 49%, Mg 48%"}, {"frequency_cm-1": 360, "symmetry": "B2 (∥ b)", "relative_intensity": 12, "raman_active": true, "kinetic_energy": "O 67%, Ti 19%"}, {"frequency_cm-1": 363, "symmetry": "A2", "relative_intensity": null, "raman_active": true, "kinetic_energy": "Mg 51%, O 30%, Ti 19%"}, {"frequency_cm-1": 371, "symmetry": "B2 (∥ b)", "relative_intensity": 0, "raman_active": true, "kinetic_energy": "Ti 49%, O 27%, Mg 24%"}, {"frequency_cm-1": 385, "symmetry": "A2", "relative_intensity": null, "raman_active": true, "kinetic_energy": "O 57%, Mg 42%", "motion": "stretches Mg–O"}, {"frequency_cm-1": 401, "symmetry": "B1 (∥ a)", "relative_intensity": 53, "raman_active": true, "kinetic_energy": "O 68%, Ti 22%", "motion": "stretches Ti–O and Mg–O"}, {"frequency_cm-1": 404, "symmetry": "A1 (∥ c)", "relative_intensity": 21, "raman_active": true, "kinetic_energy": "Mg 51%, O 47%", "motion": "stretches Mg–O"}, {"frequency_cm-1": 407, "symmetry": "A2", "relative_intensity": null, "raman_active": true, "kinetic_energy": "O 64%, Mg 26%", "motion": "stretches Mg–O"}, {"frequency_cm-1": 415, "symmetry": "B2 (∥ b)", "relative_intensity": 0, "raman_active": true, "kinetic_energy": "O 72%, Mg 21%"}, {"frequency_cm-1": 421, "symmetry": "A1 (∥ c)", "relative_intensity": 0, "raman_active": true, "kinetic_energy": "O 88%"}, {"frequency_cm-1": 424, "symmetry": "B2 (∥ b)", "relative_intensity": 48, "raman_active": true, "kinetic_energy": "O 64%, Mg 25%", "motion": "stretches Mg–O"}, {"frequency_cm-1": 425, "symmetry": "A1 (∥ c)", "relative_intensity": 0, "raman_active": true, "kinetic_energy": "Mg 49%, O 36%, Ti 15%", "motion": "stretches Mg–O"}, {"frequency_cm-1": 436, "symmetry": "B1 (∥ a)", "relative_intensity": 0, "raman_active": true, "kinetic_energy": "O 41%, Mg 40%, Ti 19%", "motion": "stretches Mg–O"}, {"frequency_cm-1": 441, "symmetry": "B1 (∥ a)", "relative_intensity": 18, "raman_active": true, "kinetic_energy": "O 80%, Mg 16%", "motion": "stretches Mg–O"}, {"frequency_cm-1": 442, "symmetry": "A2", "relative_intensity": null, "raman_active": true, "kinetic_energy": "O 58%, Ti 36%", "motion": "stretches Ti–O"}, {"frequency_cm-1": 445, "symmetry": "A1 (∥ c)", "relative_intensity": 4, "raman_active": true, "kinetic_energy": "O 81%", "motion": "stretches Mg–O"}, {"frequency_cm-1": 457, "symmetry": "B2 (∥ b)", "relative_intensity": 7, "raman_active": true, "kinetic_energy": "O 78%, Mg 17%", "motion": "stretches Mg–O"}, {"frequency_cm-1": 480, "symmetry": "A2", "relative_intensity": null, "raman_active": true, "kinetic_energy": "O 87%", "motion": "stretches Ti–O"}, {"frequency_cm-1": 491, "symmetry": "A1 (∥ c)", "relative_intensity": 8, "raman_active": true, "kinetic_energy": "O 78%, Ti 17%"}, {"frequency_cm-1": 493, "symmetry": "B1 (∥ a)", "relative_intensity": 8, "raman_active": true, "kinetic_energy": "O 85%", "motion": "stretches Ti–O"}, {"frequency_cm-1": 503, "symmetry": "A2", "relative_intensity": null, "raman_active": true, "kinetic_energy": "O 93%", "motion": "stretches Mg–O"}, {"frequency_cm-1": 510, "symmetry": "B2 (∥ b)", "relative_intensity": 0, "raman_active": true, "kinetic_energy": "O 86%", "motion": "stretches Mg–O and Ti–O"}, {"frequency_cm-1": 511, "symmetry": "A2", "relative_intensity": null, "raman_active": true, "kinetic_energy": "O 91%"}, {"frequency_cm-1": 519, "symmetry": "B2 (∥ b)", "relative_intensity": 1, "raman_active": true, "kinetic_energy": "O 86%", "motion": "stretches Mg–O"}, {"frequency_cm-1": 525, "symmetry": "B1 (∥ a)", "relative_intensity": 30, "raman_active": true, "kinetic_energy": "O 89%", "motion": "stretches Ti–O"}, {"frequency_cm-1": 528, "symmetry": "A1 (∥ c)", "relative_intensity": 4, "raman_active": true, "kinetic_energy": "O 96%", "motion": "stretches Mg–O and Ti–O"}, {"frequency_cm-1": 538, "symmetry": "B1 (∥ a)", "relative_intensity": 17, "raman_active": true, "kinetic_energy": "O 88%", "motion": "stretches Mg–O and Ti–O"}, {"frequency_cm-1": 546, "symmetry": "B2 (∥ b)", "relative_intensity": 0, "raman_active": true, "kinetic_energy": "O 90%", "motion": "stretches Mg–O"}, {"frequency_cm-1": 557, "symmetry": "A2", "relative_intensity": null, "raman_active": true, "kinetic_energy": "O 97%", "motion": "stretches Ti–O and Mg–O"}, {"frequency_cm-1": 566, "symmetry": "A1 (∥ c)", "relative_intensity": 13, "raman_active": true, "kinetic_energy": "O 85%", "motion": "stretches Ti–O and Mg–O"}, {"frequency_cm-1": 573, "symmetry": "A2", "relative_intensity": null, "raman_active": true, "kinetic_energy": "O 84%", "motion": "stretches Mg–O and Ti–O"}, {"frequency_cm-1": 575, "symmetry": "B2 (∥ b)", "relative_intensity": 15, "raman_active": true, "kinetic_energy": "O 76%, Ti 15%", "motion": "stretches Ti–O"}, {"frequency_cm-1": 599, "symmetry": "A1 (∥ c)", "relative_intensity": 5, "raman_active": true, "kinetic_energy": "O 73%, Ti 24%", "motion": "stretches Ti–O"}, {"frequency_cm-1": 605, "symmetry": "B1 (∥ a)", "relative_intensity": 3, "raman_active": true, "kinetic_energy": "O 78%, Ti 18%", "motion": "stretches Ti–O"}, {"frequency_cm-1": 615, "symmetry": "B2 (∥ b)", "relative_intensity": 5, "raman_active": true, "kinetic_energy": "O 79%, Ti 16%", "motion": "stretches Ti–O"}, {"frequency_cm-1": 726, "symmetry": "A1 (∥ c)", "relative_intensity": 0, "raman_active": true, "kinetic_energy": "O 75%, Ti 23%", "motion": "stretches Ti–O"}, {"frequency_cm-1": 736, "symmetry": "B1 (∥ a)", "relative_intensity": 0, "raman_active": true, "kinetic_energy": "O 88%", "motion": "stretches Ti–O"}, {"frequency_cm-1": 769, "symmetry": "B2 (∥ b)", "relative_intensity": 0, "raman_active": true, "kinetic_energy": "O 97%", "motion": "stretches Ti–O"}, {"frequency_cm-1": 776, "symmetry": "A2", "relative_intensity": null, "raman_active": true, "kinetic_energy": "O 99%", "motion": "stretches Ti–O"}]}, "structure": {"cell": {"a": 17.729, "b": 5.131, "c": 5.316}, "sites": [["Mg", "4a", 0, 0.2411, 0], ["Mg", "8b", 0.1945, 0.2566, 0.1171], ["Ti", "8b", 0.1061, 0.2579, 0.5587], ["O", "4a", 0, 0.1358, 0.6073], ["O", "8b", 0.0798, 0.422, 0.2179], ["O", "8b", 0.1324, 0.0626, 0.8476], ["O", "8b", 0.2062, 0.3721, 0.4913]], "relaxed_in": "r²SCAN", "starting_structure": "a calculated one from the Alexandria database"}, "ground_state": {"method": "r²SCAN", "program": "dft", "energy_above_hull_meV_per_atom": 72, "magnetic_order": "none"}, "notes_on_the_results": {"notes": ["The Born charges, as means over directions and each element's atoms, are 2.15 for Mg, 5.75 for Ti and −2.56 for O. A line's dipole needn't follow from the mean Born charges, since their principal values run from −4.79 to −1.48 for O."]}, "run_times": {"this_property": ["r²SCAN DFPT Γ-point phonons, permittivity and Born charges with their ground state (24 atoms, 36 k-points, further k-points of its own for the field's response): 60 s on 16 vCPUs (AMD EPYC).", "r²SCAN DFPT Γ-point phonons with their ground state (24 atoms, 189 k-points): 2.1 min on 16 vCPUs (AMD EPYC).", "Together these used 49 vCPU-minutes."]}}